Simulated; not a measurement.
{"formula": "LiYW2O8", "space_group": "P2/c", "property": "Seebeck coefficient against doping and temperature", "of": {"carriers": "electrons"}, "method": {"name": "Boltzmann equation at a constant relaxation time, on r²SCAN's bands with spin–orbit coupling", "program": "The DFT code and BoltzTraP2 26.3.1", "known_error": "In our only tests with gaps over 1 eV in r²SCAN, on three oxides and TiCoSb, whose gaps reach 2.2 eV, it fell short of all 14 measured coefficients, typically by a third. Our checks add no k-points between the lines that a note describes, so a value can occasionally be off by several times what they show, above all where many bands cross near an edge, as in a supercell."}, "notes": ["Each mass is that of one parabolic band with as many electrons and the same conductivity or Seebeck coefficient.", "The values without an axis are for grains of all orientations side by side. In so low a symmetry the axes are the conductivity's principal ones, which are found anew at each doping and temperature.", "While one sign of carrier conducts, the coefficient depends on how the relaxation time changes with energy, and not on its length. The second set of values has scattering in proportion to the density of states, which in doped crystals missed measurements by more, nearly always falling short, and sometimes had the wrong sign.", "Doping only moves the Fermi level in the static crystal's bands, which is crude at 10²¹ per cm³. Phonon drag and polarons are left out, and whether the crystal can be so doped or so heated isn't calculated.", "The remaining notes are on the crystal's structure and ground state.", "In a wide-gap oxide of Ti, V, Nb, Ta, Mo or W, the gap in r²SCAN is typically 0 to 15% below the measured edge of absorption, by our tests."], "caution": "Some of these results are doubtful; see the notes after them.", "structure": {"cell": {"a": 4.973, "b": 5.891, "c": 10.895, "beta": 113.89}, "sites": [["Li", "2e", 0, 0.2466, 0.25], ["Y", "2f", 0.5, 0.8113, 0.25], ["W", "4g", 0.266, 0.3204, 0.018], ["O", "4g", 0.1489, 0.3923, 0.5954], ["O", "4g", 0.2256, 0.1309, 0.1363], ["O", "4g", 0.2861, 0.1334, 0.893], ["O", "4g", 0.3515, 0.4132, 0.387]], "relaxed_in": "r²SCAN", "starting_structure": "a calculated one from the Materials Project"}, "values": {"net_doping_per_cm3": [1e+18, 1e+19, 1e+20, 1e+21], "seebeck_coefficient_microvolt_per_K": {"300 K": [-722, -523, -327, -145], "600 K": [-789, -590, -392, -194], "900 K": [-815, -616, -418, -218]}, "seebeck_coefficient_with_scattering_by_density_of_states_microvolt_per_K": {"300 K": [-674, -476, -283, -115], "600 K": [-756, -557, -360, -166], "900 K": [-790, -592, -394, -196]}, "seebeck_coefficient_by_axis_microvolt_per_K": {"best conducting": {"300 K": [-719, -521, -325, -141], "600 K": [-778, -580, -382, -182], "900 K": [-800, -601, -402, -235]}, "second": {"300 K": [-732, -534, -338, -156], "600 K": [-806, -608, -410, -212], "900 K": [-832, -634, -435, -201]}, "third": {"300 K": [-700, -502, -305, -127], "600 K": [-767, -569, -371, -176], "900 K": [-807, -609, -411, -215]}}, "conductivity_over_relaxation_time_1e18_per_ohm_m_s": {"300 K": [0.0046, 0.046, 0.45, 4.3], "600 K": [0.0039, 0.039, 0.39, 3.7], "900 K": [0.0032, 0.032, 0.32, 3.0]}, "conductivity_over_relaxation_time_by_axis_1e18_per_ohm_m_s": {"best conducting": {"300 K": [0.007, 0.07, 0.69, 6.5], "600 K": [0.0057, 0.057, 0.56, 5.3], "900 K": [0.0044, 0.044, 0.43, 4.1]}, "second": {"300 K": [0.005, 0.05, 0.5, 5.0], "600 K": [0.0048, 0.048, 0.48, 4.7], "900 K": [0.0043, 0.043, 0.42, 4.0]}, "third": {"300 K": [0.0017, 0.017, 0.16, 1.3], "600 K": [0.0012, 0.012, 0.12, 1.0], "900 K": [0.00091, 0.0091, 0.09, 0.83]}}, "fermi_level_above_the_conduction_band_bottom_eV": {"300 K": [-0.15, -0.09, -0.03, 0.05], "600 K": [-0.36, -0.24, -0.12, 0.01], "900 K": [-0.59, -0.41, -0.23, -0.04]}, "conductivity_mass_in_electron_masses": {"300 K": [6.2, 6.2, 6.2, 6.6], "600 K": [7.2, 7.2, 7.3, 7.6], "900 K": [8.9, 8.9, 8.9, 9.4]}, "seebeck_mass_in_electron_masses": {"300 K": [5.9, 5.9, 5.9, 5.8], "600 K": [4.9, 4.9, 4.9, 4.6], "900 K": [4.0, 4.0, 4.0, 3.7]}, "highest_power_factor_over_relaxation_time_1e10_W_per_m_K2_s": {"300 K": 9.0, "600 K": 14, "900 K": 14}, "doping_at_that_power_factor_per_cm3": {"300 K": 9e+20, "600 K": 1e+21, "900 K": 1e+21}, "seebeck_coefficient_at_that_power_factor_microvolt_per_K": {"300 K": -151, "600 K": -194, "900 K": -218}, "gap_of_these_bands_eV": 4.03}, "ground_state": {"method": "r²SCAN", "program": "dft", "energy_above_hull_meV_per_atom": 0, "magnetic_order": "none"}, "notes_on_the_results": {"notes": ["The electrons are so heavy that they may hop rather than move in bands, which the calculation assumes.", "The bands have a gap of 4.03 eV, against a gap of 4.05 eV without spin–orbit coupling.", "Within 0.3 eV of their bottom, the conduction bands have minima at the zone-boundary point k = (0, 0.5, 0) (one valley) and at the zone-boundary point k = (0, 0.5, 0.5) (one valley, 0.07 eV higher). Here k is in the reciprocal axes of the conventional cell. Valleys with a barrier of under 15 meV between them count as one. Where two bands cross, the interpolation can make the crossing look like a valley.", "The sums count the calculated bands' states within 1.2 eV of the band edges, with BoltzTraP2's limit on the Fermi function's argument (fd._FD_XMAX) set to 60. For the second set, our script finds the mean squared velocity at each energy in bins of 0.005 meV, on up to eight randomly shifted k-meshes.", "BoltzTraP2 interpolated the bands from 1,242 k-points that symmetry leaves distinct, and misses further points near the edges by about 1 meV. The crystal's lattice planes lie up to 10.0 Å apart, so each k-point near a band edge was put on a line of 16 across the zone, at right angles to those planes. As a check, the sums were repeated with lines of half as many, and with a Fourier series that is smoother from one line to the next, each time with other random shifts. That changes the given tables of Seebeck coefficients and conductivities by 1% or less, with a coefficient's size taken as at least 86 μV/K and at most 500.", "The highest power factor is sought among the dopings of 10¹⁷ to 10²¹ per cm³ that give the coefficient the carriers' own sign, and leave the Fermi level within 0.5 eV of the gap. At 600 and 900 K it is still rising at one of those limits."]}, "run_times": {"this_property": ["r²SCAN+SOC single point with band energies, 3 runs (24 atoms, 36 k-points): from 14 s (bands at 5 k-points) to 49 s (bands at 96 k-points) on 16 vCPUs (AMD EPYC), summing to 1.7 min.", "r²SCAN+SOC single point with band energies, 6 runs (24 atoms, 36 k-points): from 92 s to 7.2 min (both of those: bands at 190 k-points) on 16 vCPUs (Intel Xeon), summing to 26 min.", "BoltzTraP2, band interpolation and Boltzmann transport, 3 runs (24 atoms, 26 bands): from 42 s (626 irreducible k-points) to 48 s (1,242 irreducible k-points) on 4 vCPUs (AMD EPYC), summing to 2.2 min.", "BoltzTraP2, band interpolation and search for valleys (24 atoms, 26 bands, 106 irreducible k-points): 2 s on 4 vCPUs (Intel Xeon).", "Together these used 7.4 vCPU-hours."]}}